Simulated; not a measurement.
{"formula": "FrCu2ICl2", "space_group": "P2_1/m", "property": "refractive index and optical absorption", "method": {"name": "r²SCAN+rVV10 by independent particles, moved to HSE06's gap, without excitons, local fields, phonons or spin–orbit coupling", "program": "dft", "known_error": "In our tests on 54 crystals with direct gaps over 1.2 eV, it missed the refractive index measured below the gap by 3% on average, while Abbe numbers were about a quarter too high, and absorption near the edge was often only half the measured."}, "notes": ["If p, d or f levels of I form a band edge, spin–orbit coupling mixes them, which can brighten a weak or forbidden transition, though not one that parity forbids, and can shrink the spread between polarisations.", "The onsets share the error of HSE06's gap. In our tests on 80 compounds of Cu or Ag, HSE06 missed the measured gap by 0.35 eV on average, and was usually too narrow.", "The remaining notes are on the crystal's structure and ground state.", "Nearly all the compounds of Fr from which the hull is built are copies of like elements' compounds, so a missing competing phase is likelier than usual.", "r²SCAN+rVV10 puts Cu's and Ag's filled d levels too high, so such a compound's gap is typically 1 to 2 eV too narrow, and can close."], "caution": "Some of these results are doubtful; see the notes after them.", "values": {"refractive_index_at_long_wavelengths": 1.94, "electronic_permittivity": 3.77, "refractive_index_at_589_nm": 1.99, "refractive_index_at_589_nm_by_polarisation": {"at 48° from a": 1.96, "along b": 2.0, "at 28° from c": 2.02}, "birefringence_at_long_wavelengths": 0.051, "birefringence_at_589_nm": 0.063, "abbe_number": 25, "onset_of_direct_absorption_at_1_per_μm_eV": 3.81, "onset_above_band_gap_eV": 0.38, "onset_of_direct_absorption_at_10_per_μm_eV": 4.64, "direct_absorption_at_589_nm_per_μm": 0, "efficiency_of_an_ideal_solar_cell_0.5_μm_thick_by_direct_absorption_percent": 0.7}, "structure": {"cell": {"a": 7.531, "b": 5.743, "c": 8.33, "beta": 109.98}, "sites": [["Fr", "2e", 0.1593, 0.25, 0.3517], ["Cu", "4f", 0.3839, 0.5205, 0.8504], ["I", "2e", 0.6842, 0.25, 0.9013], ["Cl", "2e", 0.1325, 0.25, 0.7667], ["Cl", "2e", 0.6505, 0.25, 0.389]], "relaxed_in": "r²SCAN+rVV10", "starting_structure": "a guess, made by putting other elements into another crystal's structure, with its cell estimated from like compounds, by learned potentials and a fit to DFT's volumes"}, "ground_state": {"method": "r²SCAN+rVV10", "program": "dft", "energy_above_hull_meV_per_atom": 0, "magnetic_order": "none"}, "notes_on_the_results": {"notes": ["Every transition is moved up by 1.09 eV, which makes the least direct gap 3.42 eV, as in HSE06. That is also its band gap.", "The transition across r²SCAN+rVV10's least direct gap, at Γ, is weak: its Kane energy 2|p|²/m is 0.35 eV, as a mean over polarisations. The first transition at that point whose mean Kane energy is 1 eV or more lies 1.64 eV higher.", "Direct absorption that is under 1 per μm, but can still matter in a thick piece, begins at the least direct gap of 3.42 eV.", "Some polarisation reaches 1 per μm at 3.52 eV, and at 3.91 eV all of them do, a spread of 0.38 eV. The first polarisation lies nearly perpendicular to the ab plane and the last at 45° from a, 38° apart.", "Up to 10 eV, the mean ε₂, smoothed by 0.1 eV, has peaks of 2.6 at 5.0 eV, 2.6 at 5.7 eV and 5.9 at 8.7 eV.", "Spin–orbit coupling, which is left out, narrows the least direct gap by 0.07 eV, and may move the onsets by as much."]}, "run_times": {"this_property": ["HSE06 single point with band energies (12 atoms, 36 k-points, bands at 6 k-points): 47 s on 32 vCPUs (Intel Xeon).", "r²SCAN+rVV10 single point with independent-particle optics, 2 runs (12 atoms, 48 k-points): 59 s (1 k-point for the optics, 23 empty bands) and 11 min (61 empty bands, k·p interpolation between the k-points) on 4 vCPUs (Intel Xeon).", "Together these used 75 vCPU-minutes."]}}